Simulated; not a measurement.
{"formula": "MnIn2Zr2Se6", "space_group": "C2/m", "property": "relaxed structure and formation energy", "method": {"name": "r²SCAN+rVV10", "program": "dft", "known_error": "On compounds with a large volume per atom in our tests, it missed measured formation enthalpies by 0.06 eV per atom and volumes by 1.7% on average. Its competing phases and elements may have used any of our builds. Put on one zero, their energies agreed within 0.13 meV per atom in nine of ten, but about one magnetic run in fifty ended in another state."}, "notes": ["A learned potential took the relaxation's first steps, and DFT finished it. No distortion of lower symmetry was looked for, except any that an order of spins or orbitals brings, so the crystal may be unstable against one.", "The hull is built from a list of measured and predicted phases of these elements, in the same method. Most of those were relaxed by a learned potential and then loosely by DFT, which in a few left the potential's cell as it was.", "In our tests the cohesive energies of 22 transition metals missed by 0.4 eV per atom on average, and a compound carries its elements' errors in proportion.", "A label such as Se1 counts that element's sites, in the structure's order.", "Our list of phases has no other structure of this formula, so none was compared.", "Its gap is called direct or indirect in the zone of the magnetic cell, which is twice as large as the crystal's primitive cell and folds its bands.", "r²SCAN+rVV10 can choose the wrong magnetic order, or give one to a crystal that really has none."], "caution": "Some of these results are doubtful; see the notes after them.", "values": {"formation_energy_eV_per_atom": -1.096, "energy_above_hull_meV_per_atom": 49, "cohesive_energy_eV_per_atom": 4.45, "band_gap_eV": 0.17, "gap_is_direct": false, "least_direct_gap_eV": 0.31, "density_g_per_cm3": 5.41, "volume_Å3_per_atom": 26.25, "magnetic_order": "antiferromagnetic", "kind_of_order_is_decided_in_this_method": true, "net_moment_μB_per_formula_unit": 0.0, "dimensions_of_bonding": 3, "is_polar": false, "nearest_neighbours_Å": {"Mn–Se": 2.7, "Zr–Se": 2.7, "In–Se": 3.12}, "neighbours": {"Mn": "6 Se (2 at 2.70 and 4 at 2.73 Å) [MnSe₆ octahedron]", "In": "6 Se (2 at 3.12, 2 at 3.14 and 2 at 3.15 Å) [InSe₆ octahedron, angles 75 to 106°]", "Zr": "6 Se at 2.70 Å [ZrSe₆ octahedron]", "Se1": "2 Zr at 2.70 Å, 1 Mn at 2.70 Å and 2 In at 3.15 Å", "Se2": "2 Zr at 2.70 Å, 1 Mn at 2.73 Å and 2 In at 3.12 and 3.14 Å"}, "shortest_distances_of_other_pairs_Å": {"In–In": 3.82, "Mn–Zr": 3.82, "Zr–Zr": 3.83}, "lowest_mixture_of_other_formulas": [{"formula": "MnZr4Se8", "space_group": "C2/m", "share_of_atoms": 0.591, "formation_energy_eV_per_atom": -1.494, "structure_is_by_analogy": true}, {"formula": "InSe", "space_group": "R3m", "share_of_atoms": 0.273, "formation_energy_eV_per_atom": -0.654, "structure_is_from": "the Materials Project"}, {"formula": "MnSe", "space_group": "P6_3/mmc", "share_of_atoms": 0.091, "formation_energy_eV_per_atom": -0.93, "structure_is_from": "the Materials Project"}, {"formula": "In", "share_of_atoms": 0.045}], "energy_above_that_mixture_meV_per_atom": 49}, "structure": {"cell": {"a": 6.644, "b": 11.487, "c": 7.88, "beta": 106.2}, "sites": [["Mn", "2a", 0, 0, 0], ["In", "4h", 0, 0.1661, 0.5], ["Zr", "4g", 0, 0.3326, 0], ["Se", "4i", 0.267, 0, 0.7969], ["Se", "8j", 0.2379, 0.1681, 0.2067]], "relaxed_in": "r²SCAN+rVV10", "before_relaxation": {"source": "a calculated one from the Alexandria database", "space_group": "C2/m", "cell": {"a": 6.669, "b": 11.591, "c": 8.017, "beta": 106.28}, "sites": [["Mn", "2a", 0, 0, 0], ["In", "4h", 0, 0.1679, 0.5], ["Zr", "4g", 0, 0.3327, 0], ["Se", "4i", 0.2624, 0, 0.7997], ["Se", "8j", 0.2362, 0.1674, 0.2042]]}}, "notes_on_the_results": {"notes": ["Through its 6 Se, Mn shares edges with 4 In and 6 Zr, and corners with 4 In. Through its 6 Se, In shares edges with 2 Mn, 3 In and 4 Zr, and corners with 2 Mn and 4 Zr. Through its 6 Se, Zr shares edges with 3 Mn, 4 In and 3 Zr, and corners with 4 In.", "The formation energy is relative to antiferromagnetic δ-Mn (lower in r²SCAN+rVV10 than its usual form), fcc In, ω-Zr (lower in r²SCAN+rVV10 than its usual form) and trigonal Se.", "Calculated moments can open a gap as narrow as this crystal's in one that is really a metal, as r²SCAN's do in TaSe₂, though a real gap may also be wider."]}, "run_times": {"relaxation_and_ground_state": ["The learned potential PET-OMat, first guess at the structure, which DFT may not use (11 atoms): 12 s on 4 vCPUs (AMD EPYC).", "r²SCAN+rVV10 single point (11 atoms, 40 k-points, spin-polarised): 16 s on 4 vCPUs (AMD EPYC).", "r²SCAN+rVV10 single point, 10 runs (spin-polarised): from 12 s (11 atoms, 128 k-points, light settings) to 36 s (22 atoms, 64 k-points, light settings) on 16 vCPUs, summing to 3.9 min.", "r²SCAN+rVV10 relaxation, 4 runs (spin-polarised): from 27 s (11 atoms, 80 k-points, 6 steps) to 2.2 min (22 atoms, 192 k-points, 3 steps) on 16 vCPUs (AMD EPYC), summing to 4.0 min.", "r²SCAN+rVV10 single point with band energies, 2 runs (22 atoms, 192 k-points, spin-polarised): 92 s (bands at 50 k-points) and 4.3 min (bands at 100 k-points) on 16 vCPUs (AMD EPYC).", "Together these used 3.7 vCPU-hours."]}}